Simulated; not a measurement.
{"series": "Capture at the (+2/+1) level of interstitial Rh, in several hosts", "what_changes": "the host", "about": "These values are gathered from the members' own records, and the series may have further members that aren't given here. A pair of members is compared in the methods that have both. The methods disagree on it if two put it in opposite orders, each by more than any stated margin, and it's otherwise too close to tell if one is within that margin. Signs are counted likewise. A percentage is null where the mean size is within the margin. Agreement between methods doesn't show that they're right.", "quantities": [{"quantity": "the level above the valence band, in eV", "methods_and_checks": ["DFT, in supercells of 120 to 224 sites, with the screened hybrid HSE06, r²SCAN with 1/ε∞ of exact exchange (DD-r²SCAN), the middle-range hybrid HISS and plain r²SCAN. Each has its own band edges and its own curves, along the line between the two charges' minima. A small v is a vacancy. HSE06's levels passed their lab check, missing 55 measured ones, mostly in Si, Ge and GaN, by 0.13 eV on average (10% of the gap), while HISS's and r²SCAN's failed it. HSE06's differences within a host missed by 0.14 eV, nearly their own mean size, its only three in oxides were about 0.4 eV too shallow, and no gate oxide or silicon nitride was checked."], "members": [{"member": "Rh_i in 4H-SiC", "note": "Its own record has further notes.", "HSE06": 1.12, "DD-r²SCAN": 1.18, "HISS": 1.32, "r²SCAN": 0.77}, {"member": "Rh_i in wurtzite GaN", "HSE06": 1.48, "DD-r²SCAN": 1.56, "HISS": 1.73, "r²SCAN": 0.97}, {"member": "Rh_i in monoclinic HfO₂", "HSE06": 2.21, "DD-r²SCAN": 2.74, "HISS": 2.85, "r²SCAN": 1.53}, {"member": "Rh_i in β-Si₃N₄", "note": "Its own record has further notes.", "HSE06": 0.58, "DD-r²SCAN": 0.83, "HISS": 0.84, "r²SCAN": 0.06}, {"member": "Rh_i in α-Al₂O₃", "note": "Its own record has further notes.", "HSE06": 3.95, "DD-r²SCAN": 4.8, "HISS": 4.56, "r²SCAN": 3.15}], "agreement": {"margin": 0.03, "all methods": {"on_each_member's_sign": {"agree": 5, "disagree": 0}, "on_each_pair's_order": {"agree": 10, "disagree": 0}}, "DD-r²SCAN against HSE06": {"on_each_member's_sign": {"agree": 5, "disagree": 0}, "on_each_pair's_order": {"agree": 10, "disagree": 0}, "mean_difference": 0.354, "mean_absolute_difference_as_percent_of_the_mean_size": 19.0, "mean_absolute_difference_in_changes_between_members_as_percent_of_their_mean_size": 25.9}, "HISS against HSE06": {"on_each_member's_sign": {"agree": 5, "disagree": 0}, "on_each_pair's_order": {"agree": 10, "disagree": 0}, "mean_difference": 0.392, "mean_absolute_difference_as_percent_of_the_mean_size": 21.0, "mean_absolute_difference_in_changes_between_members_as_percent_of_their_mean_size": 15.8}, "r²SCAN against HSE06": {"on_each_member's_sign": {"agree": 5, "disagree": 0}, "on_each_pair's_order": {"agree": 10, "disagree": 0}, "mean_difference": -0.572, "mean_absolute_difference_as_percent_of_the_mean_size": 30.6, "mean_absolute_difference_in_changes_between_members_as_percent_of_their_mean_size": 13.7}}}, {"quantity": "the mean of the two charges' relaxation energies, in eV", "methods_and_checks": ["DFT, in supercells of 120 to 224 sites, with the screened hybrid HSE06, r²SCAN with 1/ε∞ of exact exchange (DD-r²SCAN), the middle-range hybrid HISS and plain r²SCAN. Each has its own band edges and its own curves, along the line between the two charges' minima. A small v is a vacancy. These missed their lab check: 20 in HSE06, mostly in GaN, were too large by 0.17 eV on average (53% of their mean), as an offset and not a factor, though changes within a host were good to 28%."], "members": [{"member": "Rh_i in 4H-SiC", "note": "Its own record has further notes.", "HSE06": 0.44, "DD-r²SCAN": 0.44, "HISS": 0.49, "r²SCAN": 0.39}, {"member": "Rh_i in wurtzite GaN", "HSE06": 0.84, "DD-r²SCAN": 0.84, "HISS": 0.92, "r²SCAN": 0.75}, {"member": "Rh_i in monoclinic HfO₂", "HSE06": 0.94, "DD-r²SCAN": 0.97, "HISS": 1.0, "r²SCAN": 0.89}, {"member": "Rh_i in β-Si₃N₄", "note": "Its own record has further notes. r²SCAN's rests on an extended curve.", "HSE06": 0.94, "DD-r²SCAN": 0.95, "HISS": 1.02, "r²SCAN": 0.8}, {"member": "Rh_i in α-Al₂O₃", "note": "Its own record has further notes.", "DD-r²SCAN": 1.72, "HISS": 1.73, "r²SCAN": 1.53}]}, {"quantity": "the classical barrier to capturing an electron, in eV, where the level is in the gap and the curves give one under 2.5", "methods_and_checks": ["DFT, in supercells of 120 to 224 sites, with the screened hybrid HSE06, r²SCAN with 1/ε∞ of exact exchange (DD-r²SCAN), the middle-range hybrid HISS and plain r²SCAN. Each has its own band edges and its own curves, along the line between the two charges' minima. A small v is a vacancy. These missed their lab check: half of 16 in HSE06 were 0.12 to 2.3 eV where the measured activation energy is under 0.09, so a high one doesn't show that the real capture is slow."], "members": [{"member": "Rh_i in 4H-SiC", "note": "Its own record has further notes. HSE06's is not found, as too few points count."}, {"member": "Rh_i in wurtzite GaN", "note": "HSE06's rests on an extended curve."}, {"member": "Rh_i in monoclinic HfO₂"}, {"member": "Rh_i in β-Si₃N₄", "note": "Its own record has further notes. HSE06's is over 2.5."}, {"member": "Rh_i in α-Al₂O₃", "note": "Its own record has further notes. HSE06's rests on an extended curve."}]}, {"quantity": "the classical barrier to capturing a hole, in eV, where the level is in the gap and the curves give one under 2.5", "methods_and_checks": ["DFT, in supercells of 120 to 224 sites, with the screened hybrid HSE06, r²SCAN with 1/ε∞ of exact exchange (DD-r²SCAN), the middle-range hybrid HISS and plain r²SCAN. Each has its own band edges and its own curves, along the line between the two charges' minima. A small v is a vacancy. These missed their lab check: half of 16 in HSE06 were 0.12 to 2.3 eV where the measured activation energy is under 0.09, so a high one doesn't show that the real capture is slow."], "members": [{"member": "Rh_i in 4H-SiC", "note": "Its own record has further notes. HSE06's, DD-r²SCAN's, HISS's and r²SCAN's rest on an extended curve.", "r²SCAN": 0.08}, {"member": "Rh_i in wurtzite GaN", "note": "HSE06's, DD-r²SCAN's, HISS's and r²SCAN's rest on an extended curve.", "r²SCAN": 0.03}, {"member": "Rh_i in monoclinic HfO₂", "note": "HISS's rests on an extended curve."}, {"member": "Rh_i in β-Si₃N₄", "note": "Its own record has further notes.", "HSE06": 0.03, "DD-r²SCAN": 0.0, "HISS": 0.01}, {"member": "Rh_i in α-Al₂O₃", "note": "Its own record has further notes. HSE06's, DD-r²SCAN's, HISS's and r²SCAN's rest on an extended curve."}]}]}